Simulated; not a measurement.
{"material": "amorphous Ge₁₅S₇₀Te₁₅", "nominal_atomic_percent": {"Ge": 15.0, "S": 70.0, "Te": 15.0}, "how_its_cells_were_made": "A learned potential (a NEP) cooled 6 melts of about 100 atoms (starting temperature 1200 K) at 0.7 K/ps, under 0.3 GPa, and another, PET-MAD, annealed them. VASP, in r²SCAN+rVV10 without spin, then relaxed each glass's atoms and volume at 0 K. The melts were cooled under a load, which was chosen to bring six trial glasses near their measured densities. So fast a quench leaves more disorder than a real glass has, and the composition may really crystallise or unmix.", "cell": "Number 4 of 6. One cell's values scatter about the glass's.", "atoms_in_the_cell": {"Ge": 15, "S": 70, "Te": 15}, "structure": {"method": "A learned potential's quench, last relaxed in r²SCAN+rVV10 by our DFT code.", "cubic_cell_side_angstrom": 14.19, "positions_angstrom": {"Ge": [[5.28, 9.23, 5.82], [0.64, 2.34, 2.07], [3.56, 4.05, 1.36], [8.49, 0.26, 6.2], [8.45, 10.93, 0.33], [6.81, 8.02, 12.44], [11.77, 14.18, 6.9], [1.86, 9.35, 5.57], [9.27, 4.83, 4.0], [3.44, 11.91, 7.17], [1.04, 13.08, 1.72], [13.99, 2.25, 8.09], [11.04, 2.24, 9.82], [6.34, 12.62, 5.61], [12.6, 4.2, 2.72]], "S": [[12.22, 3.53, 8.49], [12.54, 6.17, 1.59], [8.06, 1.39, 13.22], [5.57, 9.26, 11.0], [3.08, 12.21, 1.27], [12.01, 1.87, 11.85], [9.93, 11.53, 3.5], [1.47, 0.58, 3.13], [8.95, 8.75, 12.38], [6.23, 10.57, 14.1], [12.27, 12.93, 0.14], [11.91, 11.93, 6.85], [10.24, 5.3, 10.68], [13.61, 8.56, 7.54], [2.21, 12.69, 8.86], [4.05, 7.89, 10.72], [10.58, 8.17, 8.97], [3.59, 6.22, 0.73], [1.29, 3.81, 7.53], [4.53, 6.92, 8.97], [0.01, 13.61, 13.96], [5.78, 10.89, 4.37], [13.77, 0.88, 6.37], [13.8, 6.23, 10.31], [6.02, 8.56, 0.29], [13.16, 6.74, 6.71], [2.6, 9.76, 13.16], [9.64, 1.46, 0.39], [7.8, 1.84, 7.59], [11.39, 4.34, 4.57], [4.61, 10.13, 7.79], [8.1, 4.74, 5.89], [0.12, 6.82, 4.93], [0.92, 7.18, 13.29], [9.64, 11.37, 9.86], [0.27, 0.91, 9.84], [8.34, 3.16, 2.89], [5.51, 3.46, 0.55], [10.88, 0.17, 8.96], [2.68, 10.22, 0.97], [6.87, 7.82, 6.21], [10.53, 11.46, 11.7], [1.48, 8.65, 7.7], [9.03, 6.65, 2.73], [2.1, 11.56, 5.42], [5.22, 3.04, 4.21], [1.9, 2.95, 0.32], [9.51, 8.98, 0.25], [10.46, 0.77, 5.31], [3.59, 8.2, 4.76], [9.47, 3.35, 1.14], [12.68, 2.37, 1.41], [4.67, 13.66, 6.66], [8.11, 12.38, 7.0], [9.4, 9.92, 4.66], [3.42, 3.81, 3.63], [13.99, 2.21, 11.36], [6.59, 5.86, 11.75], [7.18, 0.09, 4.4], [6.58, 0.15, 13.89], [13.87, 11.72, 2.86], [0.08, 8.76, 4.3], [1.63, 6.8, 0.95], [8.39, 12.07, 2.27], [13.28, 11.92, 9.94], [10.26, 6.24, 8.69], [9.2, 12.41, 12.97], [9.24, 3.55, 10.35], [0.47, 3.98, 3.57], [13.69, 11.79, 7.88]], "Te": [[5.79, 1.36, 1.71], [3.08, 14.05, 12.37], [8.4, 9.29, 9.45], [3.42, 1.6, 10.32], [0.36, 10.45, 11.42], [2.9, 11.58, 10.91], [5.95, 5.46, 5.08], [7.58, 0.68, 9.73], [5.92, 2.53, 10.8], [11.36, 5.92, 13.72], [10.68, 8.08, 3.79], [13.79, 5.19, 12.51], [6.86, 6.24, 9.39], [1.64, 5.23, 9.49], [12.72, 10.73, 0.97]]}}, "density": {"method": "The volume that VASP's r²SCAN+rVV10 gave after the learned potential's quench.", "known_error": "It was about 4% under the measured density in 32 chalcogenide glasses and films.", "g_per_cm3": 3.05}, "thermal_conductivity": {"method": "Calculated by the harmonic theory of Allen and Feldman, in r²SCAN+rVV10 without spin, by our plane-wave PAW DFT code. That relaxed the cell's atoms again at its volume, to 0.003 eV/Å, and found its force constants by perturbation theory, at 300 eV and Γ. They were interpolated to 4×4×4 wavevectors, with the long-ranged forces of the Born charges. A mode's diffusivity sums its couplings to the others by the heat flux, and we gave that sum's delta function a Gaussian's standard deviation of 0.55 meV, which is four spacings of the lower half of the modes. The modes have Bose–Einstein statistics, and the structure is frozen at every temperature. Anharmonicity, the long free paths of sound waves, any electrons' heat and a film's interfaces are left out.", "known_error": "It usually reads low, and it failed its check on changes. For about 35 chalcogenide glasses and films at room temperature, it gave a median of about 0.75 of the measured value, and 0.6 to 1.15 for eight in ten. Most bulk selenides read about 0.7, as did Ge₂Sb₂Te₅, the best-measured film, while one laboratory's films and two Te-rich glasses mostly read high. It followed the changes among bulk Ge–Ga–Se glasses, but among like tellurides it did worse than assuming none. Other temperatures are unchecked, and many such glasses soften or crystallise below 600 K.", "at_300_k_w_per_m_k": 0.14, "along_x_y_and_z_at_300_k_w_per_m_k": [0.18, 0.143, 0.0958], "by_temperature_w_per_m_k": {"100 K": 0.122, "150 K": 0.131, "200 K": 0.136, "250 K": 0.138, "300 K": 0.14, "400 K": 0.141, "500 K": 0.142, "600 K": 0.142}}, "dielectric_response": {"method": "Perturbation theory in r²SCAN+rVV10 by our DFT code, on one shifted k-point, with the ions' part from the harmonic modes at Γ. One soft mode can dominate that part in a cell.", "known_error": "These weren't checked against measurements, and defect levels in a quenched cell's gap can inflate them. In 99 chalcogenide cells the electronic constant was a median 6% above that of a method in VASP, and the static one 9%.", "electronic_dielectric_constant": 5.86, "static_dielectric_constant": 8.79, "mean_born_charges_e": {"Ge": 2.58, "S": -0.74, "Te": 0.87}}, "run_times": ["r²SCAN+rVV10 relaxation, perturbation theory with a field and Allen–Feldman sums in our DFT code (100 atoms): 623 s on 16 vCPUs (AMD EPYC)."]}